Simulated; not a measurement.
{"material": "amorphous Ge₂₉Si₁₃Te₄₂Se₁₆", "nominal_atomic_percent": {"Ge": 29.0, "Se": 16.0, "Si": 13.0, "Te": 42.0}, "how_its_cells_were_made": "A learned potential (a NEP) cooled 6 melts of about 100 atoms (starting temperature 1200 K) at 0.7 K/ps, under 0.3 GPa, and another, PET-MAD, annealed them. VASP, in r²SCAN+rVV10 without spin, then relaxed each glass's atoms and volume at 0 K. The melts were cooled under a load, which was chosen to bring six trial glasses near their measured densities. So fast a quench leaves more disorder than a real glass has, and the composition may really crystallise or unmix.", "cell": "Number 2 of 6. One cell's values scatter about the glass's.", "atoms_in_the_cell": {"Ge": 29, "Se": 16, "Si": 13, "Te": 42}, "structure": {"method": "A learned potential's quench, last relaxed in r²SCAN+rVV10 by our DFT code.", "cubic_cell_side_angstrom": 14.859, "positions_angstrom": {"Ge": [[14.08, 4.09, 13.32], [3.39, 13.56, 11.73], [9.43, 11.88, 9.77], [4.3, 0.97, 12.4], [9.17, 1.32, 8.47], [8.05, 12.77, 6.34], [12.46, 8.4, 0.23], [7.45, 12.73, 12.93], [6.26, 14.52, 1.23], [10.9, 14.63, 11.95], [0.57, 0.01, 3.08], [8.68, 6.16, 10.43], [14.08, 1.2, 1.36], [9.73, 4.54, 3.06], [1.72, 14.39, 6.53], [5.75, 7.41, 8.38], [13.05, 4.52, 2.44], [11.08, 3.51, 10.64], [11.12, 0.81, 5.23], [6.96, 9.35, 7.42], [5.93, 3.23, 0.87], [8.71, 11.16, 4.48], [4.5, 5.0, 12.03], [9.48, 6.07, 7.94], [1.18, 3.17, 12.09], [12.83, 12.64, 0.66], [8.02, 0.79, 2.59], [7.13, 1.61, 4.73], [5.9, 4.83, 2.75]], "Se": [[1.94, 4.62, 10.34], [2.34, 10.04, 9.53], [1.1, 1.19, 10.81], [14.61, 7.73, 7.82], [12.2, 5.46, 9.75], [6.21, 8.75, 14.74], [11.55, 1.81, 9.08], [9.98, 6.8, 12.49], [3.91, 12.57, 3.44], [2.91, 10.1, 0.7], [0.19, 13.13, 8.13], [2.83, 13.84, 0.29], [1.22, 12.6, 11.76], [1.4, 10.0, 5.72], [3.66, 13.58, 9.35], [12.5, 9.02, 10.64]], "Si": [[12.02, 6.93, 11.52], [10.37, 9.84, 5.8], [2.5, 2.5, 9.5], [4.98, 10.67, 14.72], [14.15, 9.09, 6.01], [4.76, 6.94, 0.06], [4.04, 14.48, 2.17], [12.19, 10.63, 12.27], [2.49, 12.09, 1.72], [13.38, 7.76, 4.23], [1.74, 12.31, 9.52], [1.75, 8.86, 7.68], [10.24, 10.76, 13.57]], "Te": [[10.18, 9.75, 0.99], [10.25, 13.87, 7.34], [12.54, 11.02, 6.34], [10.85, 7.83, 4.34], [6.25, 7.21, 10.96], [14.24, 0.34, 5.32], [14.02, 5.35, 4.71], [14.41, 8.6, 2.12], [7.86, 6.41, 3.17], [14.04, 10.71, 13.97], [4.93, 11.45, 12.26], [4.97, 2.02, 10.11], [12.23, 12.6, 10.7], [6.6, 0.63, 13.64], [11.91, 2.17, 2.56], [11.74, 3.07, 13.12], [6.96, 5.47, 7.25], [2.83, 1.42, 3.43], [11.31, 5.89, 1.15], [8.37, 14.23, 10.71], [14.15, 6.63, 12.85], [3.35, 6.9, 7.52], [1.92, 2.29, 7.15], [9.47, 8.82, 8.06], [0.27, 3.69, 0.9], [6.53, 5.27, 14.09], [3.84, 6.39, 2.34], [0.18, 12.24, 2.7], [6.73, 11.72, 8.45], [8.61, 2.86, 1.12], [2.96, 6.96, 13.21], [6.82, 11.96, 1.1], [5.16, 3.31, 4.78], [6.66, 9.53, 4.89], [13.9, 14.73, 14.05], [8.48, 3.56, 10.91], [10.01, 14.14, 3.22], [3.1, 2.8, 13.87], [9.2, 2.75, 5.8], [6.1, 14.53, 6.07], [10.17, 13.23, 14.19], [8.44, 10.27, 11.88]]}}, "density": {"method": "The volume that VASP's r²SCAN+rVV10 gave after the learned potential's quench.", "known_error": "It was about 4% under the measured density in 32 chalcogenide glasses and films.", "g_per_cm3": 4.6}, "thermal_conductivity": {"method": "Calculated by the harmonic theory of Allen and Feldman, in r²SCAN+rVV10 without spin, by our plane-wave PAW DFT code. That relaxed the cell's atoms again at its volume, to 0.003 eV/Å, and found its force constants by perturbation theory, at 300 eV and Γ. They were interpolated to 4×4×4 wavevectors, with the long-ranged forces of the Born charges. A mode's diffusivity sums its couplings to the others by the heat flux, and we gave that sum's delta function a Gaussian's standard deviation of 0.36 meV, which is four spacings of the lower half of the modes. The modes have Bose–Einstein statistics, and the structure is frozen at every temperature. Anharmonicity, the long free paths of sound waves, any electrons' heat and a film's interfaces are left out.", "known_error": "It usually reads low, and it failed its check on changes. For about 35 chalcogenide glasses and films at room temperature, it gave a median of about 0.75 of the measured value, and 0.6 to 1.15 for eight in ten. Most bulk selenides read about 0.7, as did Ge₂Sb₂Te₅, the best-measured film, while one laboratory's films and two Te-rich glasses mostly read high. It followed the changes among bulk Ge–Ga–Se glasses, but among like tellurides it did worse than assuming none. Other temperatures are unchecked, and many such glasses soften or crystallise below 600 K.", "at_300_k_w_per_m_k": 0.132, "along_x_y_and_z_at_300_k_w_per_m_k": [0.126, 0.151, 0.12], "by_temperature_w_per_m_k": {"100 K": 0.122, "150 K": 0.128, "200 K": 0.13, "250 K": 0.132, "300 K": 0.132, "400 K": 0.133, "500 K": 0.133, "600 K": 0.133}}, "dielectric_response": {"method": "Perturbation theory in r²SCAN+rVV10 by our DFT code, on one shifted k-point, with the ions' part from the harmonic modes at Γ. One soft mode can dominate that part in a cell.", "known_error": "These weren't checked against measurements, and defect levels in a quenched cell's gap can inflate them. In 99 chalcogenide cells the electronic constant was a median 6% above that of a method in VASP, and the static one 9%. In this cell, the program warned that the k-points may be too few for this response.", "electronic_dielectric_constant": 10.8, "static_dielectric_constant": 17.7, "mean_born_charges_e": {"Ge": 1.95, "Se": -1.54, "Si": 2.09, "Te": -1.41}}, "run_times": ["r²SCAN+rVV10 relaxation, perturbation theory with a field and Allen–Feldman sums in our DFT code (100 atoms): 878 s on 16 vCPUs (AMD EPYC)."]}